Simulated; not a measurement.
{"series": "Crystals of M(cod)(acac)2 (cod is C1CC=CCCC=C1; acac is CC(=O)C=C(C)[O-])", "what_changes": "the metal M, or the crystal's form", "about": "These values are gathered from the members' own records, and the series may have further members that aren't given here. A pair of members is compared in the methods that have both. The methods disagree on it if two put it in opposite orders, each by more than any stated margin, and it's otherwise too close to tell if one is within that margin. Signs are counted likewise. A percentage is null where the mean size is within the margin. Agreement between methods doesn't show that they're right.", "quantities": [{"quantity": "the static energy of sublimation, in kJ/mol", "methods_and_checks": ["Plane-wave PAW DFT in VASP 6.6.1, at 520 eV, without spin–orbit coupling. rev-vdW-DF2 relaxed the crystal, with its cell and in its starting symmetry unless a mode at Γ proved clearly unstable, and the free molecule. r²SCAN-D4, r²SCAN+rVV10 and, in all but the dearest crystals, PBE0-D4 are single points on those structures. The compound is taken to stay this crystal and to evaporate whole: melting, other crystal forms, the loss of a ligand and decomposition weren't calculated, so a value doesn't show that it can be sublimed. In a check against measurements, rev-vdW-DF2 met our marks for enthalpies and temperatures, but missed our mark for changes between like compounds. They're mostly halides, carbonyls, cyclopentadienyls and β-diketonates, with no amide or alkoxide. Some vibrations, single points and gases' shapes were redone after its first scores. On 69 measured crystals the enthalpy's mean error was 13% in rev-vdW-DF2, 13% in r²SCAN-D4, 19% in r²SCAN+rVV10 and 11% in PBE0-D4, with biases of +8%, +3%, +17% and +3%. Part of that is the measurements', as two of one compound differ by 13% on average, in the 39 that have several. In rev-vdW-DF2 the change between 92 like pairs was off by 14 kJ/mol (81% of its mean size), with the right sign in 40 of the 53 changes of 10 kJ/mol or more. On 29, the kelvins at which a measured pressure is reached were off by 8%, 12%, 8% and 12%, in that order of methods, and the pressures by a mean 1.0, 1.6, 1.0 and 1.7 powers of ten. For the 16 metal-organics, hypothetical packings included, log10 of the calculated pressure over the measured one averaged +1.2, +1.9, +0.1 and +2.4, and 9 M(acac)3's entropies of sublimation were 12 to 20% too high, which r²SCAN+rVV10's high enthalpies offset. Hypothetical packings were off by 24% in 25 enthalpies and 15% in 6 temperatures, in rev-vdW-DF2. The worst temperature, ZrBr4's, was off by -44%."], "members": [{"member": "Ru(cod)(acac)2 in P2_1/c, COD 4069664", "rev-vdW-DF2": 128.7, "r²SCAN-D4": 117.0, "r²SCAN+rVV10": 135.8, "PBE0-D4": 111.4}, {"member": "Os(cod)(acac)2 in P2_1/c, hypothetical, packed as its analogue in COD 4069664", "rev-vdW-DF2": 129.8, "r²SCAN-D4": 118.6, "r²SCAN+rVV10": 136.9, "PBE0-D4": 114.4}], "agreement": {"margin": 2.0, "all methods": {"on_each_member's_sign": {"agree": 2, "disagree": 0}, "on_each_pair's_order": {"agree": 0, "disagree": 0, "too_close_to_tell": 1}}, "r²SCAN-D4 against rev-vdW-DF2": {"on_each_member's_sign": {"agree": 2, "disagree": 0}, "on_each_pair's_order": {"agree": 0, "disagree": 0, "too_close_to_tell": 1}, "mean_difference": -11.5, "mean_absolute_difference_as_percent_of_the_mean_size": 8.9, "mean_absolute_difference_in_changes_between_members_as_percent_of_their_mean_size": null}, "r²SCAN+rVV10 against rev-vdW-DF2": {"on_each_member's_sign": {"agree": 2, "disagree": 0}, "on_each_pair's_order": {"agree": 0, "disagree": 0, "too_close_to_tell": 1}, "mean_difference": 7.1, "mean_absolute_difference_as_percent_of_the_mean_size": 5.5, "mean_absolute_difference_in_changes_between_members_as_percent_of_their_mean_size": null}, "PBE0-D4 against rev-vdW-DF2": {"on_each_member's_sign": {"agree": 2, "disagree": 0}, "on_each_pair's_order": {"agree": 0, "disagree": 0, "too_close_to_tell": 1}, "mean_difference": -16.3, "mean_absolute_difference_as_percent_of_the_mean_size": 12.6, "mean_absolute_difference_in_changes_between_members_as_percent_of_their_mean_size": null}}}]}